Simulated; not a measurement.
{"formula": "Ag2GeO3", "space_group": "P2_12_12_1", "property": "point defect", "of": {"defect": "Ag vacancy", "site": ["Ag", "4a", 0.0174, 0.1039, 0.2729]}, "method": {"name": "HSE06 supercell at one k-point, with the atoms held where r²SCAN left them after a search in PBEsol, and corrected for its size", "program": "VASP 6.6.1, with our DFT code for the band gap and the permittivities, and pydefect 0.10.1 for the correction", "known_error": "This sort of defect wasn't checked systematically, but donors' levels deeper than 0.1 eV were 0.3 eV from measured ones on average, and anion vacancies' 0.5 eV."}, "notes": ["The remaining notes are on the crystal's structure and ground state.", "r²SCAN puts Cu's and Ag's filled d levels too high, so such a compound's gap is typically 0.8 to 1.5 eV too narrow, and can close."], "caution": "Some of these results are doubtful; see the notes after them.", "structure": {"cell": {"a": 4.655, "b": 6.985, "c": 10.569}, "sites": [["Ag", "4a", 0.0174, 0.1039, 0.2729], ["Ag", "4a", 0.0905, 0.1292, 0.6245], ["Ge", "4a", 0.019, 0.6319, 0.5646], ["O", "4a", 0.1516, 0.9154, 0.959], ["O", "4a", 0.1945, 0.6436, 0.7107], ["O", "4a", 0.2279, 0.3282, 0.9404]], "relaxed_in": "r²SCAN", "starting_structure": "a calculated one from the Materials Project"}, "values": {"host_band_gap_eV": 1.31, "stable_charges": [0, -1], "transition_levels": [{"charges": "0/-1", "above_valence_band_eV": null, "below_conduction_band_eV": null}]}, "ground_state": {"method": "r²SCAN", "program": "our DFT code", "energy_above_hull_meV_per_atom": 15, "magnetic_order": "none"}, "notes_on_the_results": {"notes": ["Charges from +1 to −1 were calculated, in a supercell of 96 atoms whose images lie 11.6 Å apart. There, at one mean-value k-point, away from Γ, VASP relaxed twelve defect structures with PBEsol, and then, with r²SCAN, the best at each charge that the defect held. A relaxation stops, often at its first step in the second functional, once it is predicted to gain under 4 meV more in the first or 8 meV in the second, and that gain is counted. One that runs out of steps may have up to 50 meV left. The size correction (after Kumagai and Oba) uses a static permittivity of 9.2 to 9.7 by axis, from our DFT code's perturbation theory with r²SCAN. That functional gives this crystal a direct gap of only 0.51 eV, so the permittivity is a rough one, from a coarse k-mesh that avoids the points of high symmetry. Of two sites it is on the one that is lowest at a charge of −1, by 0.37 eV in PBEsol. Its other charges were started only there, and on another site its levels may differ.", "VASP then ran HSE06 on three of the defect's structures and on the perfect cell, with the atoms held. Those are the states that were stable in r²SCAN or might become so, and the hybrid hasn't tested any other charge. The valence-band top is the perfect cell's highest level, moved by r²SCAN's step from its k-point to the true top, and the gap of 1.3 eV is HSE06's by our DFT code.", "A carrier is widely spread in the hybrid. In so small a cell its exchange with itself and the size correction then make its level too deep, so that isn't settled. In our tests such acceptors came out 0.15 to 0.35 eV deeper than measured.", "As the Fermi level rises through the gap, the defect's charge goes from 0 to −1. (0/−1) isn't settled, and came out 0.29 eV above the valence-band top and 1.02 eV below the conduction-band bottom. No positive state was found to be stable in the gap (though the crossing (+1/0) lies only 0.15 eV inside the valence band).", "Counting from the valence-band top, the study from r²SCAN's energies, in the same gap, has (0/−1) at 0.15 eV.", "At a charge of −1, its 4 nearest O (at first 2.30 to 2.67 Å away) move about 0.1 Å outwards. At a charge of 0, with one unpaired electron and 41% of the atoms' spin on three Ag and two O, its 4 nearest O (at first 2.30 to 2.67 Å away) move about 0.1 Å outwards.", "At a charge of 0 a carrier has a wide orbital, which in so small a cell gains up to 0.10 eV too much by exchange with itself, so it may be bound that much less."]}, "run_times": {"this_property": ["Our DFT code, r²SCAN single point (24 atoms, 36 k-points): 24 s on 4 vCPUs (AMD EPYC).", "Our DFT code, HSE06 single point with band energies (24 atoms, 64 k-points, bands at 1 k-point): 2.7 min on 32 vCPUs (AMD EPYC).", "Our DFT code, r²SCAN single point with band energies (24 atoms, 64 k-points, bands at 4 k-points): 1.7 min on 4 vCPUs (Intel Xeon).", "Our DFT code, r²SCAN DFPT permittivity and Born charges with their ground state (24 atoms, 30 k-points): 5.7 min on 16 vCPUs (AMD EPYC).", "Our DFT code, r²SCAN DFPT Γ-point phonons with their ground state (24 atoms, 30 k-points): 79 min on 16 vCPUs (AMD EPYC).", "pydefect, finite-size charge corrections, 14 runs: 2 to 3 s each on 4 vCPUs (AMD EPYC), summing to 29 s.", "Its runs, timed or not, include those on the perfect crystal, and the semilocal search for the defect's structures."]}}